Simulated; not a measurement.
{"material": "amorphous Al₈₉La₁₁ oxide", "nominal_atomic_percent": {"Al": 35.6, "La": 4.4, "O": 60.0}, "how_its_cells_were_made": "The learned potential PET-MAD-S 1.6 cooled 6 melts of about 100 atoms (starting temperature 3100 to 3500 K) at 69 to 77 K/ps, with its pressure corrected to DFT's, to 45% of their starting temperature, and then to 300 K in a few ps. VASP, in r²SCAN+rVV10 without spin, then relaxed each glass's atoms and volume at 0 K. Springs kept the hot anions from pairing. So fast a quench leaves more disorder than a real glass has, and the composition may really crystallise or unmix.", "cell": "Number 3 of 6. One cell's values scatter about the glass's.", "atoms_in_the_cell": {"Al": 36, "La": 4, "O": 60}, "structure": {"method": "A learned potential's quench, last relaxed in r²SCAN+rVV10 by our DFT code.", "cubic_cell_side_angstrom": 10.504, "positions_angstrom": {"Al": [[10.2, 2.44, 4.98], [2.53, 3.7, 5.29], [9.95, 9.97, 4.9], [8.63, 1.22, 2.73], [3.83, 2.92, 7.96], [2.81, 0.56, 8.84], [1.32, 2.82, 9.59], [2.79, 9.11, 4.85], [4.2, 7.24, 9.82], [5.57, 4.58, 9.78], [4.35, 9.15, 1.81], [2.17, 8.51, 8.05], [7.01, 2.27, 5.22], [0.56, 6.34, 2.86], [9.55, 8.89, 2.14], [10.39, 5.03, 6.92], [5.75, 7.48, 5.87], [7.61, 6.04, 8.22], [10.18, 3.59, 1.65], [7.45, 2.6, 0.37], [10.14, 6.92, 9.37], [8.35, 8.75, 7.23], [5.52, 9.34, 8.38], [8.88, 2.98, 7.85], [3.44, 6.2, 4.25], [1.6, 0.75, 6.48], [6.78, 9.99, 0.77], [1.63, 8.12, 0.7], [4.91, 0.09, 5.68], [5.39, 4.67, 6.34], [8.09, 5.57, 0.76], [2.23, 5.41, 8.09], [0.54, 7.65, 5.32], [4.58, 1.76, 0.5], [7.12, 0.88, 8.13], [6.07, 7.13, 2.77]], "La": [[8.21, 5.5, 4.43], [3.06, 4.65, 1.53], [1.91, 0.89, 2.53], [10.05, 0.1, 9.71]], "O": [[5.76, 3.15, 0.36], [1.41, 2.51, 4.57], [3.25, 9.52, 3.1], [1.34, 10.16, 7.9], [5.66, 7.78, 9.17], [7.08, 5.43, 9.81], [4.16, 1.71, 9.3], [4.96, 0.16, 1.08], [10.07, 6.21, 5.69], [10.15, 1.85, 2.08], [2.65, 3.95, 9.0], [8.76, 7.43, 8.35], [8.79, 4.76, 7.95], [9.77, 7.48, 3.17], [0.55, 5.78, 8.43], [6.71, 7.28, 4.39], [9.5, 8.66, 5.91], [1.52, 6.54, 1.42], [2.4, 1.85, 7.58], [3.38, 8.32, 0.53], [4.45, 5.65, 0.02], [7.19, 5.92, 2.18], [3.64, 9.49, 8.55], [6.63, 8.64, 6.94], [8.6, 10.31, 7.94], [5.24, 4.1, 8.14], [9.47, 6.49, 0.38], [3.4, 2.34, 1.64], [8.56, 2.27, 4.17], [4.44, 6.13, 5.71], [7.87, 2.15, 9.26], [3.06, 4.55, 3.87], [4.36, 6.74, 2.86], [3.0, 6.91, 8.55], [4.02, 3.38, 6.21], [1.96, 8.09, 6.34], [8.5, 9.41, 0.84], [1.0, 9.36, 4.43], [10.33, 4.73, 2.98], [6.51, 3.95, 5.15], [10.43, 0.88, 5.78], [3.04, 0.29, 5.53], [6.53, 10.32, 9.53], [10.36, 2.44, 8.72], [5.54, 0.39, 7.32], [1.73, 4.74, 6.51], [8.54, 3.83, 1.0], [4.54, 8.81, 5.41], [1.01, 3.69, 0.58], [9.8, 3.52, 6.22], [6.63, 6.03, 6.78], [7.43, 1.2, 1.46], [5.97, 1.01, 4.68], [7.66, 2.07, 6.85], [0.65, 9.38, 1.44], [1.76, 6.87, 4.13], [1.73, 1.11, 10.18], [9.09, 10.16, 3.39], [0.9, 8.21, 9.53], [6.04, 8.6, 1.8]]}}, "density": {"method": "The volume that VASP's r²SCAN+rVV10 gave after the learned potential's quench.", "known_error": "It was 4% from the measured density (root mean square) in 45 oxide glasses and dense films.", "g_per_cm3": 3.56}, "thermal_conductivity": {"method": "Calculated by the harmonic theory of Allen and Feldman, in r²SCAN+rVV10 without spin, by our plane-wave PAW DFT code. That relaxed the cell's atoms again at its volume, to 0.003 eV/Å, and found its force constants by perturbation theory, at 500 eV and Γ. They were interpolated to 4×4×4 wavevectors, with the long-ranged forces of the Born charges. A mode's diffusivity sums its couplings to the others by the heat flux, and we gave that sum's delta function a Gaussian's standard deviation of 1.5 meV, which is four spacings of the lower half of the modes. The modes have Bose–Einstein statistics, and the structure is frozen at every temperature. Anharmonicity, the long free paths of sound waves, any electrons' heat and a film's interfaces are left out.", "known_error": "It usually reads low, and it failed its check on films. For about 55 bulk oxide glasses at room temperature, it gave a median 0.8 of the measured value, and 0.65 to 1.1 for eight in ten. About a quarter of those were measured as diffusivities, which we multiplied by our own heat capacities. For 19 oxide and nitride films the median was 0.8 too, but that range was 0.5 to 1.6, and it predicted the changes between one laboratory's films no better than assuming none. In–Zn and In–Ga–Zn oxides read 0.45 to 0.75, and no oxide of Hf or Zr could be checked. Other temperatures are nearly unchecked, and the cold values can be much lower still, as Si₃N₄'s was at 100 K.", "at_300_k_w_per_m_k": 1.28, "along_x_y_and_z_at_300_k_w_per_m_k": [1.34, 1.4, 1.09], "by_temperature_w_per_m_k": {"100 K": 0.488, "150 K": 0.775, "200 K": 0.995, "250 K": 1.16, "300 K": 1.28, "400 K": 1.43, "500 K": 1.52, "600 K": 1.57}}, "dielectric_response": {"method": "Perturbation theory in r²SCAN+rVV10 by our DFT code, on a shifted 2×2×2 mesh, with the ions' part from the harmonic modes at Γ. One soft mode can dominate that part in a cell.", "known_error": "These weren't themselves checked against measurements. In 356 oxide cells both constants were a median 2% above those of a method in VASP, whose static constant erred by about 25% against measured oxides. That one was 1.6 to 1.8 times too high for five of nine films with much La or Zr, and only 0.4 to 0.6 of the four highest measured constants, those of Nb₂O₅, SrTa₂O₆, LaLuO₃ and a bismuth borate.", "electronic_dielectric_constant": 2.94, "static_dielectric_constant": 9.47, "mean_born_charges_e": {"Al": 2.73, "La": 3.92, "O": -1.9}}, "run_times": ["r²SCAN+rVV10 relaxation, perturbation theory with a field and Allen–Feldman sums in our DFT code (100 atoms): 321 s on 16 vCPUs (AMD EPYC)."]}